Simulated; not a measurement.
{"formula": "ZrFeBC", "space_group": "P4/nmm", "property": "electric field gradients and quadrupole couplings", "method": {"name": "r²SCAN", "program": "dft", "known_error": "In our tests on 74 crystals, none a known magnet or with a U, 83 quadrupole couplings lay typically 10% from the measured ones, but small ones can be far off, and in four salts with nearly degenerate d orbitals Fe's Mössbauer splittings were mostly 1.6 to 3 times too large."}, "notes": ["The gradients are for atoms at rest. Vzz is the tensor's principal value of largest size. A coupling is the size of eQVzz/h, for the isotope's tabulated quadrupole moment Q (Stone, IAEA, INDC(NDS)-0833, 2021).", "The gradients are those of the magnetic state, whose order, uneven filling of the orbitals or slight distortion can give a site a gradient or an asymmetry that the structure's symmetry forbids. Where it makes a site's atoms differ, the largest is given. An NQR line leaves out the hyperfine field of that order, which would split it.", "The remaining notes are on the crystal's structure and ground state.", "r²SCAN puts the magnetic metals Cr, Fe and Co too low in energy beside many of their compounds, so one that has been made can seem unstable, most of all where that element is among its competing phases.", "r²SCAN can give a metal moments that are too large, or that the real one lacks, and can choose the wrong order."], "caution": "Some of these results are doubtful; see the notes after them.", "structure": {"origin_choice": 2, "cell": {"a": 3.357, "c": 7.687}, "sites": [["Zr", "2c", 0.25, 0.25, 0.3438], ["Fe", "2a", 0.75, 0.25, 0], ["B", "2c", 0.25, 0.25, 0.8309], ["C", "2c", 0.25, 0.25, 0.6323]], "relaxed_in": "r²SCAN", "starting_structure": "a calculated one from the Alexandria database"}, "values": {"sites": {"Zr": {"Vzz_1e21_V_per_m2": -1.46, "asymmetry": 0.0, "isotope": "91Zr", "quadrupole_coupling_size_MHz": 6.2, "highest_NQR_line_MHz": 1.86}, "Fe": {"Vzz_1e21_V_per_m2": 1.66, "asymmetry": 0.0}, "B": {"Vzz_1e21_V_per_m2": -1.31, "asymmetry": 0.0, "Vzz_axis": "along c (towards a neighbouring C)", "isotope": "11B", "quadrupole_coupling_size_MHz": 1.28, "highest_NQR_line_MHz": 0.641}, "C": {"Vzz_1e21_V_per_m2": -1.72, "asymmetry": 0.0}}}, "ground_state": {"method": "r²SCAN", "program": "dft", "energy_above_hull_meV_per_atom": 90, "magnetic_order": "antiferromagnetic"}, "notes_on_the_results": {"notes": ["By Löwdin's projections, B's p orbital along the axis of Vzz holds 0.97 electrons, and the two across it 0.90 each on average. These counts move charge from anions to cations, so they compare only between sites with like neighbours, and to about 0.03 electron. In our tests an imbalance of under 0.2 electron followed the gradient poorly.", "At Zr, Fe and C, a coarser mesh of k-points may change the gradient by up to a quarter, or by 0.04 × 10²¹ V/m² where it is small."]}, "run_times": {"this_property": ["r²SCAN single point with electric field gradients, 2 runs (16 atoms, spin-polarised): 18 s (484 k-points) and 40 s (1,176 k-points) on 16 vCPUs (Intel Xeon).", "r²SCAN single point (16 atoms, 484 k-points, spin-polarised): 22 s on 16 vCPUs (Intel Xeon).", "Together these used 21 vCPU-minutes."]}}